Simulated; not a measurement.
{"step": "Ge• + H₂O → Ge–OH + H", "site": "a dangling bond on Ge, backed by two Ge and one O", "place": "0.6 Å into the Ge from interface 1, Ge(001) under SiO₂", "stack": "SiO₂ on Ge(001)", "series": ["a molecule that passivates one dangling bond and frees an H atom (at H98, a dangling bond on Ge, backed by two Ge and one O) in a stack of SiO₂ on Ge(001), by the molecule", "the step X• + H₂O → X–OH + H (X is the site's own atom), at the dangling bonds in a stack of SiO₂ on Ge(001)"], "model": "The clean cell has 201 atoms and is 11.4 × 11.4 Å in the plane. It repeats 17 Å of Ge and 12 Å of amorphous SiO₂, with no vacuum. In the plane the Ge has r²SCAN's lattice constant (a = 5.677 Å). The film is one small, fully bonded network of about 2.2 g/cm³, which stands in for the glass. The channel's atoms with one, two and three bonds to O number 2, 5 and 0 at interface 1, and 2, 6 and 0 at interface 2. The cell is one of 48 networks that were annealed by switching bonds under a model of springs, with four H atoms on chosen sorts of site. The learned potential PET-MAD relaxed the lowest, and r²SCAN chose among eight for a low energy, a clean gap, a small field in the channel and a usual density. The cell was aged until 47 anneals and pushes with PET-MAD proposed nothing that r²SCAN put 0.01 eV lower. r²SCAN then relaxed its atoms and its period. A real interface has many local structures, and this is only one.", "method": "Plane-wave PAW DFT in our DFT code, with waves that fade out about a cutoff of 510 eV and end at 561, the one k-point (¼, ¼, ¼) and 0.01 eV of Gaussian smearing. A model of springs sketched routes for this step, with its possible partners and the sides from which they meet. PET-MAD and another learned potential followed those, and proposed 7 routes. The meta-GGA r²SCAN took a single point at each one's top, and relaxed the ends of each, with all atoms free in a fixed lattice. It ran a climbing-image nudged elastic band of five inner images on 4 of them, and the one with about the lowest top is given, with a preference for the named bonds and for low ends. The screened hybrid HSE06 then relaxed that route's ends and band again. The values in the double range-separated hybrid HISS and the long-range corrected hybrid LC-ωPBE are single points on HSE06's structures. The values in r²SCAN+rVV10 and the GGA RPBE are single points on r²SCAN's structures. The periodic images of each stage's fitted dipole are removed by this study's own model of layered dielectrics. Every functional's start, top and end were solved with a search for lower electronic states. This is one step at one site of one model, and another mechanism can be lower. The energies have no vibrations, tunnelling or temperature.", "known_errors": "Against 10 measured activation energies of H₂'s reaction with dangling bonds and of the H's loss, with zero-point terms, HSE06 was 0.35 eV off on average (16% of their size). That missed our marks, but beat predicting no change between like cases. The others' mean misses were: HISS 0.36 eV (17%), r²SCAN 0.39 eV (18%). At the Si and Ge of a channel, its barriers counted from H₂ in the gas were on average 0.33 eV too low (21%), and its energies to free an H atom 0.48 eV too high (18%). Some of the measured barriers count from H₂ dissolved in the oxide, which could move that first error by 0.1 eV (6%) either way. Those are all in Si, SiGe, SiC or SiO₂, and no other material's, passivant's or step's energy was checked. In 162 cases drawn at random, a wider search from another seed found a top over 0.1 eV lower in r²SCAN for 11, by up to 1.05 eV (65% of its barrier). In 124 cases, VASP's r²SCAN barrier on the same structures differed by 0.01 eV on average (0.9%). A site alone was relaxed once from the clean stack's structure, with no search for lower forms. ", "notes": ["In HSE06 and r²SCAN the step between the relaxed ends differs from its name, as Ge94–O202 is bonded at both ends.", "In HSE06 and r²SCAN the H that is given off ends bonded to Ge81, and not as a free atom.", "In HSE06 the program warned that an end may lie above its minimum, which would make the barrier from it too low.", "In HSE06 the path dips at least 0.06 eV under its start on that side of the top, so the barrier from that dip is higher.", "In r²SCAN another route's start, with the reactants placed otherwise, lies 0.09 eV under this one's, so the barrier from there is that much higher.", "In HSE06, HISS, r²SCAN, r²SCAN+rVV10 and RPBE the start has an electron in the stack's own bands, or on atoms further from the site. Its energy then may depend on this thin cell, so no barrier or reaction energy uses it.", "In LC-ωPBE the start has spin or a change of bonds elsewhere in the stack. Its energy then depends on this thin cell, so no barrier or reaction energy uses it.", "In RPBE the top has an electron in the stack's own bands, or on atoms further from the site. Its energy then may depend on this thin cell, so no barrier or reaction energy uses it."], "conventions": "The reaction energy is the end's less the start's. Each is this route's own local minimum, with the reactants or the products side by side, and their lowest form can lie well under it. Atoms keep their numbers in the clean stack, but for added ones and the site's own H, which follow those, and z runs across the layers. Each near atom is given in one periodic image, so a bond may cross the cell's edge. An IAO charge is an atom's charge in our DFT code's intrinsic atomic orbitals.", "bonds_in_HSE06": {"broken": ["Ge76–Ge81", "O202–H204"], "formed": ["Ge81–H204"]}, "reverse_barrier_eV": {"HSE06": 0.27, "HISS": 0.4, "LC-ωPBE": 0.62, "r²SCAN": 0.26, "r²SCAN+rVV10": 0.26}, "eV over the neutral dangling bond alone and H₂O in the gas": {"top": {"HSE06": 1.11, "HISS": 1.14, "LC-ωPBE": 1.17, "r²SCAN": 0.79, "r²SCAN+rVV10": 0.58}, "end": {"HSE06": 0.83, "HISS": 0.74, "LC-ωPBE": 0.54, "r²SCAN": 0.53, "r²SCAN+rVV10": 0.32, "RPBE": 1.38}}, "paths": {"HSE06": {"distance_along_it_angstrom": [0.0, 0.82, 1.59, 2.1, 3.3, 4.2, 4.97], "uncorrected_energy_eV": [0.0, -0.06, 0.04, 0.07, 0.91, 0.72, 0.63], "lengths_angstrom": {"Ge76–Ge81": [2.45, 2.46, 2.45, 2.45, 2.52, 2.7, 3.17], "Ge81–H204": [3.31, 3.08, 2.8, 2.51, 1.66, 1.58, 1.56], "Ge94–O202": [1.95, 1.83, 1.93, 1.92, 1.8, 1.77, 1.78], "O202–H204": [0.97, 0.96, 0.97, 0.97, 1.49, 2.3, 2.55]}}, "r²SCAN": {"distance_along_it_angstrom": [0.0, 0.78, 1.45, 2.13, 2.77, 3.53, 4.28], "uncorrected_energy_eV": [0.0, 0.03, 0.07, 0.16, 0.84, 0.66, 0.58], "lengths_angstrom": {"Ge76–Ge81": [2.45, 2.45, 2.45, 2.45, 2.53, 2.66, 3.06], "Ge81–H204": [3.29, 2.91, 2.51, 2.27, 1.66, 1.57, 1.56], "Ge94–O202": [1.95, 1.94, 1.92, 1.92, 1.81, 1.78, 1.78], "O202–H204": [0.97, 0.97, 0.97, 0.98, 1.51, 2.22, 2.55]}}}, "hydrogen's_vibrations_in_r²SCAN": {"moving_atoms_with_all_others_held": ["H204"], "harmonic_modes_per_cm": {"start": [466, 1125, 3578], "top": ["412i", 788, 1039], "end": [589, 704, 1885]}, "zero_point_energy_to_add_eV": {"barrier": {"H": -0.207, "D": -0.147}, "reverse_barrier": {"H": -0.084, "D": -0.059}, "reaction_energy": {"H": -0.123, "D": -0.087}}}, "rates": {"about": "Estimates as (kT/h) exp(−barrier/kT), with any zero-point term above, and with no entropy or tunnelling. They are for atoms that already lie as at that end, so the supply of a reactant isn't in them. A barrier under 0.15 eV has none, nor has a path with no top between its ends, or an end that is held or that lies over a dip. The isotope ratio is from the harmonic partition functions of the modes above. An error of 0.1 eV is a factor of 18 at 125 °C, and of 6 at 400 °C.", "reverse at 125 °C": {"log10_per_second": {"HSE06": 10.6, "HISS": 8.9, "LC-ωPBE": 6.1, "r²SCAN": 10.7, "r²SCAN+rVV10": 10.7}, "spread_in_decades": 4.6, "rate_over_that_with_D_for_every_moving_H": 2.3}, "reverse at 400 °C": {"log10_per_second": {"HSE06": 11.8, "HISS": 10.8, "LC-ωPBE": 9.1, "r²SCAN": 11.8, "r²SCAN+rVV10": 11.8}, "spread_in_decades": 2.7, "rate_over_that_with_D_for_every_moving_H": 1.7}}, "electrons_in_HSE06": {"gap of Ge, eV": 0.67, "start": {"iao_charges": {"O202": -0.66, "H203": 0.39, "H204": 0.43, "Ge94": 0.83}, "hirshfeld_spins": {"Ge65": 0.03, "Ge71": 0.03, "Ge94": 0.03, "Ge73": 0.02}}, "top": {"iao_charges": {"O202": -0.75, "H203": 0.4, "H204": 0.13, "Ge94": 0.91}, "hirshfeld_spins": {"Ge91": 0.17, "H204": 0.09, "Ge73": 0.07, "Ge81": 0.07}, "localised orbitals over the valence edge of Ge": [{"eV": 0.4, "spin": "up", "filling": 1.0, "largest_shares": {"Ge91": 0.15, "H204": 0.11, "Ge73": 0.07, "Ge76": 0.06}}]}, "end": {"iao_charges": {"O202": -0.82, "H203": 0.39, "H204": -0.05, "Ge94": 0.93}, "hirshfeld_spins": {"Ge76": 0.41}, "localised orbitals over the valence edge of Ge": [{"eV": 0.43, "spin": "down", "filling": 0.0, "largest_shares": {"Ge76": 0.32, "Ge67": 0.05}}]}}, "ends_in_HSE06": {"start": [{"atom": "O202", "bonds_angstrom": {"H204": 0.968, "H203": 1.039, "Ge94": 1.952}, "bond_angles_degrees": [104.5, 107.9, 127.2]}, {"atom": "H203", "bonds_angstrom": {"O202": 1.039}}, {"atom": "H204", "bonds_angstrom": {"O202": 0.968}}, {"atom": "Ge94", "bonds_angstrom": {"O173": 1.774, "O202": 1.952, "Ge86": 2.445, "Ge85": 2.465}, "bond_angles_degrees": [86.5, 90.5, 109.5, 111.0, 121.4, 125.2]}], "end": [{"atom": "O202", "bonds_angstrom": {"H203": 0.968, "Ge94": 1.776}, "bond_angles_degrees": [115.5]}, {"atom": "H203", "bonds_angstrom": {"O202": 0.968}}, {"atom": "H204", "bonds_angstrom": {"Ge81": 1.56}}, {"atom": "Ge94", "bonds_angstrom": {"O173": 1.774, "O202": 1.776, "Ge85": 2.424, "Ge86": 2.453}, "bond_angles_degrees": [89.6, 100.3, 110.2, 110.8, 117.3, 123.1]}]}, "near_atoms_in_HSE06_angstrom": {"start": {"H204": [-0.58, -0.83, 1.34], "O202": [-1.13, -0.28, 0.76], "Ge81": [1.43, 0.22, -1.07], "H203": [-1.07, 0.67, 1.18], "Ge91": [0.5, 2.2, 0.07], "O172": [-0.47, 1.92, 1.64], "Ge73": [0.01, -1.33, -2.39], "Ge94": [-2.74, -1.28, 0.32], "O157": [1.18, 0.41, 2.75], "Ge86": [-1.43, -2.86, -1.0], "Ge90": [3.1, -1.02, 0.2], "Ge88": [-1.33, 2.99, -1.31], "O176": [2.46, -1.63, 1.76], "Si129": [0.16, 1.59, 3.12], "O173": [-3.02, -1.39, 2.07], "Si126": [2.29, -0.72, 3.07], "Ge76": [2.91, 1.52, -2.54], "Ge80": [-2.78, 1.49, -2.57], "O167": [-1.0, 1.0, 4.05], "Ge85": [-4.19, 0.09, -1.12], "O137": [-0.01, -4.0, 2.08], "O170": [-3.03, 3.56, 1.64], "O175": [-4.84, 1.61, 1.71], "Si115": [-4.37, -2.11, 2.59], "O147": [-4.78, -2.99, 1.29], "O189": [-5.48, -1.02, 2.97]}, "top, those over 0.1 Å from the start": {"H204": [0.0, 0.0, 0.0], "O202": [-1.43, 0.19, 0.38], "Ge81": [1.37, 0.13, -0.92], "H203": [-1.46, 0.8, 1.14], "Ge91": [0.56, 2.36, 0.16], "O172": [-0.34, 2.16, 1.72], "Ge94": [-2.68, -1.1, 0.26], "O157": [1.35, 0.51, 2.67], "Si129": [0.29, 1.64, 3.12], "O173": [-2.96, -1.31, 1.99], "Ge76": [2.79, 1.52, -2.46], "O167": [-0.85, 0.97, 4.02], "Si115": [-4.26, -2.09, 2.53], "O147": [-4.67, -3.01, 1.26]}, "end, those over 0.1 Å from the start": {"H204": [0.3, -0.96, 0.55], "O202": [-1.77, 0.5, 0.27], "Ge81": [1.05, -0.13, -0.54], "H203": [-1.57, 0.85, 1.15], "O172": [-0.31, 2.13, 1.73], "Ge94": [-2.69, -1.01, 0.22], "O157": [1.41, 0.5, 2.66], "Ge86": [-1.44, -2.73, -1.0], "O176": [2.68, -1.69, 1.82], "Si129": [0.34, 1.62, 3.11], "O173": [-2.96, -1.27, 1.96], "O167": [-0.79, 0.94, 4.03], "Ge85": [-4.33, 0.05, -1.22], "Si115": [-4.24, -2.08, 2.51], "O147": [-4.66, -3.02, 1.26]}}, "other_routes_in_r²SCAN": ["Its top lies 0.16 eV over the given one's, and in it O172–H203 also breaks and Ge94–O202 doesn't change as named.", "Its top lies 0.16 eV over the given one's, and in it Ge94–O202 doesn't change as named.", "Its top lies 0.16 eV over the given one's, and in it Ge94–O202 doesn't change as named."], "run_times": ["r²SCAN relaxation in our DFT code (201 atoms): 65 s on 16 vCPUs (AMD EPYC).", "r²SCAN single point with a search for lower states in our DFT code, 2 runs (200 to 201 atoms): 143 to 337 s each on 16 vCPUs (AMD EPYC, Intel Xeon).", "sketches of the reaction's routes from a model of springs: 5 s on 2 vCPUs (AMD EPYC).", "searches for saddles and their ends with a learned potential, and not DFT (203 atoms): 115 s on one shared H100.", "r²SCAN single point in our DFT code, 7 runs (203 atoms): 123 to 530 s each on 16 vCPUs (AMD EPYC, Intel Xeon).", "r²SCAN relaxation of a reaction's end in our DFT code, 10 runs (200 to 203 atoms): 185 to 1,170 s each on 16 vCPUs (AMD EPYC, Intel Xeon, Intel Xeon 6975P-C).", "r²SCAN relaxation of a reaction's end in our DFT code, 5 runs (203 atoms): 17 to 27 s each on one H100.", "search of the reaction's routes with the learned potential PET-MAD (203 atoms): 1,055 s on 16 vCPUs (AMD EPYC).", "r²SCAN elastic band in our DFT code, 4 runs (203 atoms): 106 to 158 s each on one H100.", "r²SCAN single point with a search for lower states in our DFT code, 3 runs (203 atoms): 17 to 18 s each on one H100.", "HSE06 relaxation in our DFT code (201 atoms): 404 s on 16 vCPUs (AMD EPYC).", "HSE06 single point with a search for lower states in our DFT code (201 atoms): 45 s on one H200.", "HSE06 relaxation of a reaction's end in our DFT code, 3 runs (200 to 203 atoms): 25 to 33 s each on one H100.", "HSE06 elastic band in our DFT code (203 atoms): 376 s on one H100.", "HSE06 single point with a search for lower states in our DFT code, 4 runs (200 to 203 atoms): 44 to 77 s each on one H100.", "HISS single point with a search for lower states in our DFT code, 4 runs (200 to 203 atoms): 53 to 75 s each on one H100.", "HISS single point with a search for lower states in our DFT code (201 atoms): 64 s on one H200.", "RPBE single point with a search for lower states in our DFT code, 3 runs (203 atoms): 13 to 22 s each on one H100.", "RPBE single point with a search for lower states in our DFT code, 2 runs (200 to 201 atoms): 206 to 208 s each on 16 vCPUs (AMD EPYC, Intel Xeon).", "r²SCAN+rVV10 single point with a search for lower states in our DFT code, 3 runs (203 atoms): 15 to 22 s each on one H100.", "r²SCAN+rVV10 single point with a search for lower states in our DFT code, 2 runs (200 to 201 atoms): 299 to 359 s each on 16 vCPUs (AMD EPYC 9755, Intel Xeon).", "LC-ωPBE single point with a search for lower states in our DFT code, 5 runs (200 to 203 atoms): 75 to 145 s each on one H100.", "r²SCAN displacements of hydrogen in our DFT code, 3 runs (203 atoms): 581 to 934 s each on 16 vCPUs (AMD EPYC, Intel Xeon)."]}